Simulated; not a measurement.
{"formula": "SrNiSn3", "space_group": "I4mm", "property": "surface energy and work function", "of": {"face": "(1 0 1)", "terminations": ["half a plane of Sr, with Sn at 1.09 Å and Ni at 1.48 Å beneath it as cut", "half a plane of Sr, with Sn at 1.09 Å and Sn at 1.88 Å beneath it as cut"]}, "method": {"name": "r²SCAN on a slab", "program": "dft", "known_error": "In our r²SCAN tests, work functions were 0.2 eV too low on average and up to 0.7 (37 faces of 16 crystals), and five elements' mean surface energies within 21% of measurement; compounds' are untested."}, "notes": ["The slab has no spin, so any moment that Ni would take up at the face is left out.", "The surface stress is rough: in our test on one face of a metal, it went from 0.8 to 1.9 N/m with the mesh and the thickness.", "The cut leaves half of one plane on each side, and a face that ends in a whole plane can have very different values.", "The cut breaks 21.3 Sr–Sn (3.44 to 3.62 Å), 8.9 Sr–Ni (3.72 to 3.78 Å), 3.5 Ni–Sn (2.57 Å) and 3.5 Sn–Sn (3.09 Å) bonds per nm², for the two new faces together.", "The slab's two sides differ, so its energy and stress are their means, and any pair of numbers is in the order of the terminations.", "The slab is bare and stoichiometric. A learned potential (PET-OMat) chose its cut and starting positions, from which r²SCAN relaxed it, with its middle held. A reconstruction may have been missed, and no other thickness was tried.", "The values leave out spin–orbit coupling."], "structure": {"cell": {"a": 4.74, "c": 10.919}, "sites": [["Sr", "2a", 0, 0, 0], ["Ni", "2a", 0, 0, 0.3408], ["Sn", "2a", 0, 0, 0.5688], ["Sn", "4b", 0, 0.5, 0.2499]], "relaxed_in": "r²SCAN", "starting_structure": "a measured one from the Crystallography Open Database", "slab": {"atoms": 40, "thickness_A": 17.4, "surface_cell": {"a": 6.41, "b": 9.27, "gamma": 108.2}}}, "values": {"mean_surface_energy_J_per_m2": 0.72, "work_function_eV": [2.94, 2.97], "mean_tensile_surface_stress_averaged_over_directions_N_per_m": 1.3, "outer_atoms_move_out_from_slab_middle_A": [{"Sr": -0.27}, {"Sr": -0.41}]}, "ground_state": {"method": "r²SCAN", "program": "dft", "energy_above_hull_meV_per_atom": 7, "magnetic_order": "none"}, "notes_on_the_results": {"notes": ["Another cut of this face gives 0.78 J/m², as the mean of its two sides."]}, "run_times": {"this_property": ["The learned potential PET-OMat, first guess at the structure, which DFT may not use (5 atoms): 12 s on 4 vCPUs (AMD EPYC).", "The learned potential PET-OMat, screening and relaxations of candidate slabs, 3 runs (at most 112 atoms): from 24 s (1 face) to 3.4 min (12 faces) on 16 vCPUs, summing to 4.2 min.", "r²SCAN relaxation in a fixed cell, 4 runs (cell with vacuum): from 17 s (15 atoms, 64 k-points, 4 steps) to 98 s (40 atoms, 24 k-points, 5 steps) on 16 vCPUs (AMD EPYC), summing to 4.5 min.", "r²SCAN single point, 5 runs: from 36 s (5 atoms, 1,680 k-points) to 2.4 min (40 atoms, 54 k-points, cell with vacuum) on 16 vCPUs (AMD EPYC), summing to 6.3 min.", "r²SCAN single point, 3 runs: from 23 s (5 atoms, 12×12×12 k-mesh) to 64 s (5 atoms, 2,160 k-points) on 4 vCPUs (AMD EPYC), summing to 2.2 min.", "Together these used 4.2 vCPU-hours.", "These runs were for 4 cuts of its faces together."]}}